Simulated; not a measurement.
{"formula": "CaCo(CO3)2", "space_group": "R-3", "property": "surface energy and band edges", "of": {"face": "(0 0 0 1)", "termination": "half a plane of Co, with CO3 at 1.22 Å beneath it as cut"}, "method": {"name": "r²SCAN+U (U = 2.3 eV on Co) on a slab, with HSE06 for the band edges that are marked so", "program": "dft", "known_error": "Magnets with a gap are untested, and on ten faces of other crystals ionisation energies were on average 0.8 eV too low in r²SCAN and 0.4 eV off in HSE06, and up to 1.7 and 1.1 too low. No slab in those tests had a U."}, "notes": ["The slab was started in the crystal's magnetic order, and no other was tried at the face.", "The band edges are the crystal's own, and leave out the face's states in the gap.", "The moments are sizes, for each element's outermost atoms, however deep those lie. Each is within a sphere whose radius is about 0.4 of its atom's shortest bond, so a change in that bond at the face changes the value by that alone.", "The cut leaves half of one plane on each side, and a face that ends in a whole plane can have very different values.", "The cut breaks 14.8 Co–O (2.11 Å) bonds per nm², for the two new faces together.", "The slab is bare and stoichiometric. A learned potential (PET-OMat) chose its cut and starting positions, from which r²SCAN+U relaxed it, with its middle held. A reconstruction may have been missed.", "The remaining notes are on the crystal's structure and ground state.", "In our tests on oxides, the gap in r²SCAN with a U missed measured ones by 0.5 eV on average, and was about as often too wide as too narrow.", "r²SCAN+U can choose the wrong magnetic order, or give one to a crystal that really has none."], "caution": "Some of these results are doubtful; see the notes after them.", "structure": {"cell": {"a": 4.83, "c": 15.932}, "sites": [["Ca", "3a", 0, 0, 0], ["Co", "3b", 0, 0, 0.5], ["C", "6c", 0, 0, 0.2423], ["O", "18f", 0.0244, 0.2775, 0.2434]], "relaxed_in": "r²SCAN+U (U = 2.3 eV on Co)", "starting_structure": "a calculated one from the Alexandria database", "slab": {"atoms": 60, "thickness_A": 15.9, "surface_cell": {"a": 4.83, "b": 8.37, "gamma": 90.0}}}, "values": {"surface_energy_J_per_m2": 0.86, "ionisation_energy_eV": 6.37, "electron_affinity_eV": 2.89, "ionisation_energy_hse06_eV": 6.99, "electron_affinity_hse06_eV": 2.31, "gap_at_face_eV": 2.9, "filled_surface_states_above_valence_top_eV": 0.23, "empty_surface_states_below_conduction_bottom_eV": 0.35, "tensile_surface_stress_averaged_over_directions_N_per_m": 0.0, "outer_atoms_move_out_from_slab_middle_A": {"Co": -0.34}, "moment_within_spheres_of_topmost_atoms_μB": {"Co": 2.49}, "their_moment_within_spheres_in_the_crystal_μB": {"Co": 2.65}}, "ground_state": {"method": "r²SCAN+U", "program": "dft", "energy_above_hull_meV_per_atom": 3, "magnetic_order": "antiferromagnetic"}, "notes_on_the_results": {"notes": ["Relaxing moves O atoms by up to 1.4 Å, so the values are of a face that has rearranged, and may no longer end as it was cut.", "In HSE06 the crystal and the slab may have their open shells in different states, so its band edges are less sure.", "In the slab's middle, the orbitals that have a U started from the crystal's own filling. Near its faces they went on from a thinner slab's, which had started from that too. The free atoms were slightly shaken. Some or all of the outer Co ions ended in another filling than the crystal's. The outer ions' other fillings weren't searched, and one may lie lower."]}, "run_times": {"this_property": ["The learned potential PET-OMat, first guess at the structure, which DFT may not use (20 atoms): 9 s on 4 vCPUs (AMD EPYC).", "The learned potential PET-OMat, screening and relaxations of candidate slabs, 4 runs: from 92 s (at most 96 atoms, 1 face) to 11 min (at most 200 atoms, 6 faces) on 16 vCPUs (AMD EPYC), summing to 22 min.", "r²SCAN+U relaxation in a fixed cell, 9 runs (spin-polarised): from 33 s (20 atoms, 75 k-points, 6 steps) to 5.0 min (80 atoms, 4 k-points, cell with vacuum, 6 steps) on 16 vCPUs (Intel Xeon), summing to 23 min.", "r²SCAN+U single point, 12 runs (spin-polarised): from 9 s (20 atoms, 75 k-points) to 4.4 min (120 atoms, 9 k-points, cell with vacuum) on 16 vCPUs (Intel Xeon), summing to 17 min.", "r²SCAN+U single point with band energies, 4 runs (spin-polarised): from 19 s (20 atoms, 40 k-points, bands at 1 k-point) to 11 min (100 atoms, 12 k-points, bands at 22 k-points, cell with vacuum) on 16 vCPUs (Intel Xeon), summing to 22 min.", "r²SCAN+U single point with band energies (20 atoms, 24 k-points, bands at 1 k-point, spin-polarised): 11 s on 4 vCPUs (Intel Xeon).", "HSE06 single point with band energies (20 atoms, 24 k-points, bands at 2 k-points, spin-polarised): 47 s on 16 vCPUs (Intel Xeon).", "HSE06 single point (80 atoms, 4 k-points, spin-polarised, cell with vacuum): 2.0 h on 32 vCPUs (Intel Xeon).", "HSE06 single point, 2 runs (6 k-points, spin-polarised, cell with vacuum): 54 min (40 atoms) and 1.8 h (60 atoms) on 16 vCPUs (Intel Xeon).", "Together these used 132 vCPU-hours.", "These runs were for 3 cuts of its faces together."]}}